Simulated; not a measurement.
{"formula": "FeAgZn6", "space_group": "P4/mmm", "property": "magnetic ground state among collinear orders", "method": {"name": "r²SCAN", "program": "dft", "known_error": "On metals of V to Ni other than oxides and halides in our tests, it told rightly whether a magnet has a net moment or is an antiferromagnet in 82 of 96, made strong magnets' net moments 14% too large on average, and gave moments to 13 of 22 that have no magnetic order. Its competing phases and elements may have used any of our builds. Put on one zero, their energies agreed within 0.13 meV per atom in nine of ten, but about one magnetic run in fifty ended in another state."}, "notes": ["The moments are spins alone, and a site's is that within a sphere whose radius is about 0.4 of its atom's shortest bond.", "A label such as Zn1 counts that element's sites, in the structure's order.", "r²SCAN puts the magnetic metals Cr, Fe and Co too low in energy beside many of their compounds, so one that has been made can seem unstable, most of all where that element is among its competing phases.", "Plain r²SCAN's moments in the antiferromagnetic metals that we tested were about right where the measured ones are large, but 1 to 2 μB too high where those are about 2 μB or less. Plain r²SCAN also gives moments, small or large, to many metals that have no magnetic order."], "caution": "Some of these results are doubtful; see the notes after them.", "structure": {"cell": {"a": 3.826, "c": 7.634}, "sites": [["Fe", "1a", 0, 0, 0], ["Ag", "1b", 0, 0, 0.5], ["Zn", "1c", 0.5, 0.5, 0], ["Zn", "1d", 0.5, 0.5, 0.5], ["Zn", "4i", 0, 0.5, 0.238]], "relaxed_in": "r²SCAN", "starting_structure": "a calculated one from the Alexandria database"}, "values": {"magnetic_order": "antiferromagnetic", "kind_of_order_is_decided_in_this_method": true, "net_moment_μB_per_formula_unit": 0.0, "site_moments_μB": {"Fe": [2.6, -2.6], "Zn1": [0.04, -0.04]}, "list_of_orders": [{"order": "the ground state's order (spins opposed in none of the Fe–Fe pairs at 3.83 Å and all at 7.63 Å)", "energy_meV_per_magnetic_atom": -61}, {"order": "parallel spins", "energy_meV_per_magnetic_atom": 0}, {"order": "spins opposed in all of the Fe–Fe pairs at 3.83 Å and all at 7.63 Å", "energy_meV_per_magnetic_atom": 0.4}, {"order": "spins opposed in all of the Fe–Fe pairs at 3.83 Å and none at 7.63 Å", "energy_meV_per_magnetic_atom": 5.5}]}, "ground_state": {"method": "r²SCAN", "program": "dft", "energy_above_hull_meV_per_atom": 36}, "notes_on_the_results": {"notes": ["By their coarse meshes of k-points, the list's energies can be several meV off.", "Spins are parallel out to 5.41 Å, and opposed in all of the Fe–Fe pairs at 7.63 Å and in none at 7.65 Å. The spins form alternating (001) layers, 7.6 Å apart.", "This is the lowest state found from seven collinear starts. The list's distances and energies, per Fe, are from rougher runs with fewer k-points, on the structure relaxed from parallel spins. With the full k-points, and relaxed only where that promised a gain, this state lies 46 meV per Fe below parallel spins. Relaxing this order promised next to no gain, so its structure is the one to which the parallel start relaxed. The list leaves out further states, from +10.9 up."]}}